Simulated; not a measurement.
{"formula": "CaLaPtAg", "space_group": "Amm2", "property": "orbital make-up of the electronic states", "method": {"name": "r²SCAN, with Löwdin's projections of the states", "program": "our DFT code", "known_error": "In our tests on 61 crystals, our DFT code and VASP agreed within 0.05 eV on a centre and 1 point on a share nine times in ten, but another choice of orbitals often changes a share by 10 to 60% of itself, and typically moves a centre by 0.1 eV, or by 0.3 for an early metal's d and 0.7 for a metal's p."}, "notes": ["Our DFT code projects the states on free atoms' orbitals, made orthogonal by Löwdin's method, and our own script averages over energy, so counts and shares are approximate.", "A shell's centre is the mean energy of the middle 80% of its filled states, over all its element's atoms, and its marks are the means around their 10% and 90% points. Its count includes its share of the bonds, so a formally empty shell has one too.", "Energies are from the Fermi level, and states are counted down to −12 eV, or −17 for La 5d. A shell may have gaps between its marks, so its centre is a mean and needn't be a level. Weight in a distant band can pull a mark far out, and the centre too.", "Densities of states are of both spins, and are converged to about 5%, except beside narrow peaks and in dips. Those at the Fermi level are averaged over about 0.1 eV, so beside a steep edge they take in its tail.", "The rest of the states lies in shells that aren't named, such as most elements' outer s, or in no orbital, as between the atoms. Most metals' empty p shells aren't projected on, so their neighbours' counts and shares take in part of that weight.", "The empty d shell of Ca is projected on for the shares, and not for the counts.", "The d shells of Ca and La are wide enough to take in part of the neighbours' states, so their weight in the filled states and at the Fermi level can be too high.", "The f shell of La is empty in the free atom, so its count is mixed in from other states, and its weight in the filled states and at the Fermi level depends much on the projection.", "These states are calculated without spin–orbit coupling, which would split Pt 5d."], "values": {"filled_shells": {"La 5d": {"electrons_per_atom": 2.3, "centre_eV": -2.4, "lower_mark_eV": -4.8, "upper_mark_eV": -0.2}, "La 4f": {"electrons_per_atom": 0.2, "centre_eV": -2.2, "lower_mark_eV": -4.4, "upper_mark_eV": -0.2}, "Pt 5d": {"electrons_per_atom": 9.1, "centre_eV": -3.2, "lower_mark_eV": -4.2, "upper_mark_eV": -2.6}, "Ag 4d": {"electrons_per_atom": 9.8, "centre_eV": -5.36, "lower_mark_eV": -5.6, "upper_mark_eV": -4.6}}, "states_at_the_fermi_level_per_eV_per_atom": 0.67, "mean_states_per_eV_per_atom_in_ranges_from_the_fermi_level": {"−1.5 to 0 eV": 0.34, "−0.3 to 0 eV": 0.68, "0 to 0.3 eV": 0.75, "0 to 1.5 eV": 0.82}, "shares_at_the_fermi_level_percent": {"La 5d": 41, "Ca 3d": 17, "Pt 5d": 4, "La 4f": 4, "Ag 4d": 1, "the rest": 33}, "states_at_the_fermi_level_per_eV_per_atom_of_its_element": {"Ca 3d": 0.45, "La 5d": 1.1, "La 4f": 0.11, "Pt 5d": 0.11, "Ag 4d": 0.033}}, "structure": {"cell": {"a": 4.38, "b": 4.062, "c": 11.576}, "sites": [["Ca", "2a", 0, 0, 0], ["La", "2b", 0.5, 0, 0.2774], ["Pt", "2a", 0, 0, 0.731], ["Ag", "2b", 0.5, 0, 0.5635]], "relaxed_in": "r²SCAN", "starting_structure": "a calculated one from the Alexandria database"}, "ground_state": {"method": "r²SCAN", "program": "our DFT code", "energy_above_hull_meV_per_atom": 40, "magnetic_order": "none"}, "notes_on_the_results": {"notes": ["Within 1.5 eV of the Fermi level the density of states, per eV and atom and averaged over about 0.1 eV, is highest (1.18) at the upper end of that range. Within 1.5 eV of the Fermi level it is lowest (0.11) at −1.30 eV."]}, "run_times": {"this_property": ["Our DFT code, r²SCAN single point with density of states, 2 runs (4 atoms, 648 k-points, 4,335-point k-mesh for the density of states): 16 to 23 s each on 16 vCPUs (AMD EPYC).", "Of these, the runs added for the analysis of the shells (methods run: r²SCAN) used 4.3 vCPU-minutes.", "Of these, the runs added for the analysis of the Fermi level (methods run: r²SCAN) used 6.1 vCPU-minutes.", "A calculation may also rest on runs that weren't added for it."]}}